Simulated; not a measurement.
{"formula": "Pd2CuBi", "space_group": "P4/mmm", "property": "electric field gradients and quadrupole couplings", "method": {"name": "r²SCAN", "program": "our DFT code", "known_error": "In our tests on 74 crystals, 83 quadrupole couplings of various elements lay typically 10% from the measured ones, and within 25% four times in five, though small ones can be far off."}, "notes": ["The gradients are for atoms at rest. Vzz is the tensor's principal value of largest size. A coupling is the size of eQVzz/h, for the isotope's tabulated quadrupole moment Q (Stone, IAEA, INDC(NDS)-0833, 2021, and for Bi arXiv:2503.19488). The gradients are calculated with harder PAW data than usual, which can change the gradients at elements other than Bi by about a tenth.", "Spin–orbit coupling is left out, which can move the gradients at and beside Bi. In our tests it moved some heavy elements' by next to nothing, and Bi's in Bi₂Se₃ by over half.", "The gradient at Pd is what is left of large parts that cancel. In our repeats of gradients over 0.3 × 10²¹ V/m² that passed our other checks, our DFT code's and VASP's sizes differed by over a quarter at 3 of 36 sites of Pd and 12 of 55 of Pt."], "caution": "Some of these results are doubtful; see the notes after them.", "structure": {"cell": {"a": 3.239, "c": 6.492}, "sites": [["Pd", "2g", 0, 0, 0.2124], ["Cu", "1c", 0.5, 0.5, 0], ["Bi", "1d", 0.5, 0.5, 0.5]], "relaxed_in": "r²SCAN", "starting_structure": "a calculated one from the Alexandria database"}, "values": {"sites": {"Pd": {"Vzz_1e21_V_per_m2": 0.34, "asymmetry": 0.0, "isotope": "105Pd", "quadrupole_coupling_size_MHz": 5.45, "highest_NQR_line_MHz": 1.64}, "Cu": {"Vzz_1e21_V_per_m2": 1.64, "asymmetry": 0.0, "isotope": "63Cu", "quadrupole_coupling_size_MHz": 8.73, "highest_NQR_line_MHz": 4.37}, "Bi": {"Vzz_1e21_V_per_m2": -6.16, "asymmetry": 0.0, "Vzz_axis": "along c (towards a neighbouring Cu)", "isotope": "209Bi", "quadrupole_coupling_size_MHz": 62.8, "highest_NQR_line_MHz": 10.5}}}, "ground_state": {"method": "r²SCAN", "program": "our DFT code", "energy_above_hull_meV_per_atom": 135, "magnetic_order": "none"}, "notes_on_the_results": {"notes": ["By Löwdin's projections, Bi's p orbital along the axis of Vzz holds 1.11 electrons, and the two across it 0.99 each on average. These counts move charge from anions to cations, so they compare only between sites with like neighbours, and to about 0.03 electron. In our tests an imbalance of under 0.2 electron followed the gradient poorly.", "At Pd and Cu, a coarser mesh of k-points may change the gradient by up to a quarter, or by 0.04 × 10²¹ V/m² where it is small."]}, "run_times": {"this_property": ["Our DFT code, r²SCAN single point with electric field gradients (4 atoms, 13,872 k-points, 800 eV cutoff): 42 s on 16 vCPUs (Intel Xeon).", "Our DFT code, r²SCAN single point with electric field gradients (4 atoms, 5,776 k-points, 800 eV cutoff): 2.2 min on 4 vCPUs (Intel Xeon).", "Our DFT code, r²SCAN single point (4 atoms, 3,150 k-points): 48 s on 4 vCPUs (Intel Xeon).", "Together these used 23 vCPU-minutes."]}}